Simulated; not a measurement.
{"material": "NbPt₂ on c-BN(001)", "family": "contacts to nitride semiconductors", "design": {"semiconductor": "c-BN", "face": "(001)", "contact": "NbPt2"}, "name": "NbPt₂ on c-BN(001)", "semiconductor": "c-BN", "semiconductor_face": "(001)", "contact": "NbPt2", "contact_structure": "relaxed from COD 1523673", "contact_space_group": "Immm", "spin": "none, so any magnetic order is left out", "terminating_element": null, "segregated_element": null, "method": "Periodic cells of alternating semiconductor and contact, each with two interfaces and its own orientation of the contact, which takes the strain. The learned potential PET-MAD chose each cell's endings and arrangement. Our DFT code then relaxed all but the semiconductor's middle in r²SCAN (PAW, 480 eV). A barrier joins r²SCAN's Fermi level to the bulk's HSE06 band edges through the electrostatic potential in that middle, with spin–orbit coupling in the valence edge. It and the interface energy are means of the cell's two interfaces. The interface energy is against the bulk semiconductor and the strained contact, whose strain energy is the learned potential's, at the chemical potentials given, which are in the middle of any range that is left free, and against the pure element for any added atoms. That with no reservoir has each cell at the potentials that favour it least, of those that the two crystals allow. A relaxation has settled once its forces are under 0.12 eV/Å and the next step promises under 0.03 eV, or once they are under 0.35 eV/Å and two steps have gained under 0.03 eV.", "check_against_measurements": {"summary": "This method failed its comparison with measurements on such contacts. Against published electron barriers of 13 contacts on GaN and AlN, it was 1.16 eV off (root mean square), though studies of n-type and p-type layers differ by more than that among themselves. Within one study, the difference between two contacts was 1.00 eV off, which is worse than the 0.42 eV of predicting none. AlGaN₂, BN, most compounds and interface energies are unchecked. That comparison came before the search was made to favour stoichiometric faces, and a rerun of most of its cases was still worse than predicting none. The calculated gaps of GaN and AlN are 3.15 and 5.61 eV, against a measured 3.43 (Liu et al., MRS Proceedings) and 6.02 (Physical Review B 82, 075208, 2010). So these values are this method's, and aren't known to be a real contact's.", "properties": {}}, "notes": ["every interface is clean and at 0 K; the search lets the outer 3 to 4 Å of each crystal mix, which for a reactive metal can take up most or all of the contact, as that may be only 11 Å thick", "the search is short and can miss the lowest arrangement, and the barriers have no image lowering or band bending", "the k-mesh is shifted to leave out the zone's centre, so states at a band's very edge aren't sampled; a negative barrier means that the Fermi level lies in the band, and its size is rough", "VASP supplied the band edges' small steps from the k-mesh to the true extrema, and the spin–orbit shift", "in choosing the cells, any more or less N than a stoichiometric face has was priced at whichever end of the semiconductor's range of chemical potentials favours it least"], "electron_barrier_eV": 3.41, "hole_barrier_eV": 2.37, "hse06_band_gap_eV": 5.78, "interface_energy_J_per_m2": 3.91, "interface_energy_with_no_reservoir_J_per_m2": 4.31, "values_are": "means over the cells", "cells_without_a_result": 0, "barrier_standard_error_eV": 0.16, "barrier_standard_error_is": "from the difference between a cell's two interfaces", "chemical_potentials_against_the_elements_eV": {"B": -1.32, "N": -1.32, "Nb": -1.16, "Pt": -0.58}, "cells": [{"contact_face": "(101)", "contact_strains_percent": [4.2, -6.2], "area_angstrom2": 52.2, "formula": "B71N72Nb18Pt30", "electron_barrier_eV": 3.62, "hole_barrier_eV": 2.16, "interface_energy_J_per_m2": 3.68, "rough_electron_barriers_at_the_semiconductors_upper_and_lower_faces_from_the_field_in_its_middle_eV": [3.55, 3.69], "k_mesh": [6, 4, 1], "largest_force_eV_per_angstrom": 0.325, "relaxation_settled": true, "thickest_mixed_layer_angstrom": 0.0, "contact_atoms": 48, "contact_atoms_over_3.6_angstrom_from_the_semiconductors": 31, "structure_from_the_learned_potential": {"lattice_angstrom": [[5.11, 0.0, 0.0], [0.0, 10.22, 0.0], [-1.022, -0.762, 31.782]], "species": ["Nb", "Nb", "Nb", "Pt", "Pt", "Pt", "Pt", "Pt", "Pt", "Nb", "Nb", "Nb", "B", "B", "B", "N", "N", "N", "N", "N", "N", "N", "N", "B", "B", "B", "B", "B", "B", "B", "B", "N", "N", "N", "N", "N", "N", "N", "N", "B", "B", "B", "B", "B", "B", "B", "B", "N", "N", "N", "N", "N", "N", "N", "N", "B", "B", "B", "B", "B", "B", "B", "B", "N", "N", "N", "N", "N", "N", "N", "N", "B", "B", "B", "B", "B", "B", "B", "B", "N", "N", "N", "N", "N", "N", "N", "N", "B", "B", "B", "B", "B", "B", "B", "B", "N", "N", "N", "N", "N", "N", "N", "N", "B", "B", "B", "B", "B", "B", "B", "B", "N", "N", "N", "N", "N", "N", "N", "N", "B", "B", "B", "B", "B", "B", "B", "B", "N", "N", "N", "N", "N", "N", "N", "N", "B", "B", "B", "B", "B", "B", "B", "B", "N", "N", "N", "N", "N", "N", "N", "N", "B", "B", "B", "B", "Nb", "Nb", "Nb", "Pt", "Pt", "Pt", "Pt", "Pt", "Pt", "Nb", "Nb", "Nb", "Pt", "Pt", "Pt", "Pt", "Pt", "Pt", "Nb", "Nb", "Nb", "Pt", "Pt", "Pt", "Pt", "Pt", "Pt", "Nb", "Nb", "Nb", "Pt", "Pt", "Pt", "Pt", "Pt", "Pt"], "cartesian_positions_angstrom": [[4.936, 0.811, -12.613], [3.185, 7.571, -12.489], [1.495, 4.297, -12.565], [2.339, 9.922, -11.79], [4.082, 3.383, -11.642], [4.881, 9.022, -10.886], [1.488, 2.104, -10.896], [0.022, 6.169, -10.78], [2.58, 5.941, -10.609], [3.87, 1.177, -9.878], [2.542, 8.869, -9.368], [5.11, 3.802, -9.259], [1.249, 6.374, -8.974], [3.865, 6.35, -8.943], [1.308, 1.386, -8.923], [1.286, 0.078, -8.203], [3.745, 10.196, -8.152], [3.888, 2.576, -8.158], [1.297, 7.608, -8.125], [3.802, 7.592, -8.134], [1.254, 5.153, -8.098], [3.874, 5.149, -8.079], [1.264, 2.552, -8.036], [5.072, 10.184, -7.329], [-0.004, 7.693, -7.27], [2.592, 2.61, -7.263], [2.557, 5.083, -7.24], [2.546, 0.035, -7.227], [2.551, 7.623, -7.188], [5.105, 2.533, -7.167], [0.011, 5.146, -7.149], [-0.002, 8.948, -6.361], [2.535, 8.944, -6.319], [5.094, 1.252, -6.325], [2.554, 1.298, -6.326], [2.565, 3.844, -6.313], [2.55, 6.374, -6.293], [5.112, 6.409, -6.289], [0.001, 3.837, -6.273], [3.827, 8.944, -5.432], [1.268, 8.943, -5.424], [1.273, 1.269, -5.421], [3.825, 1.274, -5.423], [3.831, 6.385, -5.396], [1.277, 6.39, -5.39], [1.284, 3.833, -5.396], [3.831, 3.836, -5.392], [1.273, -0.004, -4.518], [3.829, 10.221, -4.523], [3.83, 7.668, -4.519], [1.277, 2.549, -4.515], [1.274, 7.671, -4.507], [3.83, 2.549, -4.51], [1.279, 5.108, -4.5], [3.835, 5.108, -4.496], [2.557, 7.675, -3.613], [2.553, -0.005, -3.615], [2.553, 2.547, -3.611], [2.555, 5.113, -3.607], [5.105, 7.669, -3.611], [5.107, 0.0, -3.615], [5.11, 2.552, -3.613], [5.113, 5.109, -3.603], [2.555, 8.942, -2.71], [2.555, 1.278, -2.71], [2.555, 3.832, -2.71], [2.555, 6.387, -2.71], [5.11, 8.942, -2.71], [5.11, 1.278, -2.71], [5.11, 3.832, -2.71], [5.11, 6.387, -2.71], [3.832, 6.387, -1.807], [3.832, 8.942, -1.807], [3.832, 1.278, -1.807], [3.832, 3.832, -1.807], [1.278, 6.387, -1.807], [1.278, 8.942, -1.807], [1.278, 1.278, -1.807], [1.278, 3.832, -1.807], [3.832, 7.665, -0.903], [3.832, 10.22, -0.903], [3.832, 2.555, -0.903], [3.832, 5.11, -0.903], [1.278, 7.665, -0.903], [1.278, 10.22, -0.903], [1.278, 2.555, -0.903], [1.278, 5.11, -0.903], [0.0, 5.11, 0.0], [0.0, 7.665, 0.0], [0.0, 0.0, 0.0], [0.0, 2.555, 0.0], [2.555, 5.11, 0.0], [2.555, 7.665, 0.0], [2.555, 0.0, 0.0], [2.555, 2.555, 0.0], [0.0, 6.387, 0.903], [0.0, 8.942, 0.903], [0.0, 1.278, 0.903], [0.0, 3.832, 0.903], [2.555, 6.387, 0.903], [2.555, 8.942, 0.903], [2.555, 1.278, 0.903], [2.555, 3.832, 0.903], [1.278, 3.832, 1.807], [1.278, 6.387, 1.807], [1.278, 8.942, 1.807], [1.278, 1.278, 1.807], [3.832, 3.832, 1.807], [3.832, 6.387, 1.807], [3.832, 8.942, 1.807], [3.832, 1.278, 1.807], [1.278, 5.11, 2.71], [1.278, 7.665, 2.71], [1.278, 10.22, 2.71], [1.278, 2.555, 2.71], [3.832, 5.11, 2.71], [3.832, 7.665, 2.71], [3.832, 10.22, 2.71], [3.832, 2.555, 2.71], [2.549, 2.552, 3.623], [2.556, 5.111, 3.614], [2.557, 7.66, 3.596], [2.549, 0.004, 3.599], [0.003, 2.554, 3.632], [0.006, 5.11, 3.62], [0.006, 7.658, 3.591], [0.0, 0.007, 3.593], [5.113, 8.946, 4.444], [2.553, 8.946, 4.468], [2.566, 6.395, 4.5], [2.55, 3.835, 4.524], [0.014, 6.381, 4.507], [2.535, 1.26, 4.517], [0.005, 3.838, 4.54], [5.102, 1.274, 4.523], [3.85, 8.944, 5.34], [1.26, 8.944, 5.354], [3.836, 6.407, 5.411], [3.841, 3.841, 5.435], [1.317, 6.403, 5.418], [3.796, 1.249, 5.42], [1.272, 3.832, 5.455], [1.273, 1.246, 5.458], [3.762, 2.531, 6.296], [3.888, 7.718, 6.267], [1.262, 7.706, 6.258], [3.838, 5.16, 6.327], [3.848, 10.156, 6.282], [1.358, 5.141, 6.355], [1.288, 2.543, 6.36], [1.209, 10.143, 6.351], [0.026, 7.65, 7.023], [2.619, 5.119, 7.156], [5.046, 10.182, 7.137], [2.543, 2.559, 7.179], [2.572, 8.896, 7.649], [4.99, 2.35, 8.006], [0.089, 5.207, 8.101], [2.874, 3.916, 8.86], [2.204, 1.195, 8.956], [5.159, 7.707, 9.046], [4.779, 0.081, 9.27], [2.588, 6.584, 9.249], [0.624, 3.404, 10.234], [1.97, 9.083, 10.512], [4.929, 5.774, 10.921], [3.415, 2.192, 11.021], [0.783, 1.072, 11.722], [2.537, 4.721, 11.74], [4.471, 8.38, 11.607], [3.233, 0.271, 12.774], [4.959, 3.655, 12.805], [1.794, 7.264, 12.45], [2.391, 2.676, 13.672], [4.273, 6.191, 13.489], [0.802, 9.468, 13.667], [-0.141, 1.574, 14.636], [1.67, 5.18, 14.435], [3.315, 8.461, 14.577], [2.34, 0.647, 15.546], [4.12, 4.14, 15.408], [0.66, 7.523, 15.491], [1.572, 3.107, 16.313], [3.232, 6.467, 16.322], [4.869, 9.834, 16.585], [4.07, 2.12, 17.338], [0.768, 5.418, 17.319], [2.322, 8.784, 17.372], [1.443, 1.16, 18.242], [3.286, 4.639, 18.246], [4.706, 7.649, 18.338]]}, "structure_relaxed_in_r2scan": {"lattice_angstrom": [[5.11, 0.0, 0.0], [0.0, 10.22, 0.0], [-1.066, -0.827, 31.764]], "species": ["Nb", "Nb", "Nb", "Pt", "Pt", "Pt", "Pt", "Pt", "Pt", "Nb", "Nb", "Nb", "B", "B", "B", "N", "N", "N", "N", "N", "N", "N", "N", "B", "B", "B", "B", "B", "B", "B", "B", "N", "N", "N", "N", "N", "N", "N", "N", "B", "B", "B", "B", "B", "B", "B", "B", "N", "N", "N", "N", "N", "N", "N", "N", "B", "B", "B", "B", "B", "B", "B", "B", "N", "N", "N", "N", "N", "N", "N", "N", "B", "B", "B", "B", "B", "B", "B", "B", "N", "N", "N", "N", "N", "N", "N", "N", "B", "B", "B", "B", "B", "B", "B", "B", "N", "N", "N", "N", "N", "N", "N", "N", "B", "B", "B", "B", "B", "B", "B", "B", "N", "N", "N", "N", "N", "N", "N", "N", "B", "B", "B", "B", "B", "B", "B", "B", "N", "N", "N", "N", "N", "N", "N", "N", "B", "B", "B", "B", "B", "B", "B", "B", "N", "N", "N", "N", "N", "N", "N", "N", "B", "B", "B", "B", "Nb", "Nb", "Nb", "Pt", "Pt", "Pt", "Pt", "Pt", "Pt", "Nb", "Nb", "Nb", "Pt", "Pt", "Pt", "Pt", "Pt", "Pt", "Nb", "Nb", "Nb", "Pt", "Pt", "Pt", "Pt", "Pt", "Pt", "Nb", "Nb", "Nb", "Pt", "Pt", "Pt", "Pt", "Pt", "Pt"], "cartesian_positions_angstrom": [[4.856, 0.832, -12.629], [3.027, 7.575, -12.483], [1.37, 4.279, -12.544], [2.288, 9.937, -11.805], [4.005, 3.336, -11.617], [4.844, 9.013, -10.933], [1.44, 2.078, -10.88], [0.027, 6.196, -10.749], [2.6, 5.874, -10.64], [3.842, 1.183, -9.91], [2.586, 8.865, -9.348], [5.088, 3.787, -9.242], [1.271, 6.355, -8.983], [3.872, 6.35, -8.938], [1.294, 1.388, -8.914], [1.294, 0.078, -8.209], [3.766, 10.187, -8.158], [3.879, 2.574, -8.149], [1.31, 7.601, -8.14], [3.816, 7.583, -8.124], [1.261, 5.138, -8.103], [3.87, 5.143, -8.086], [1.264, 2.547, -8.043], [5.081, 10.182, -7.321], [0.012, 7.694, -7.276], [2.591, 2.605, -7.256], [2.558, 5.074, -7.244], [2.559, 0.043, -7.232], [2.555, 7.605, -7.186], [5.108, 2.518, -7.163], [0.013, 5.15, -7.157], [0.001, 8.945, -6.364], [2.543, 8.939, -6.332], [5.095, 1.246, -6.32], [2.562, 1.299, -6.324], [2.567, 3.838, -6.318], [2.558, 6.363, -6.292], [5.116, 6.407, -6.296], [0.001, 3.834, -6.285], [3.829, 8.947, -5.442], [1.274, 8.943, -5.437], [1.279, 1.272, -5.431], [3.828, 1.266, -5.422], [3.837, 6.395, -5.405], [1.279, 6.389, -5.402], [1.283, 3.832, -5.409], [3.834, 3.84, -5.404], [1.275, 0.001, -4.529], [3.834, 10.217, -4.518], [3.829, 7.676, -4.518], [1.279, 2.551, -4.519], [1.275, 7.67, -4.513], [3.831, 2.551, -4.518], [1.277, 5.106, -4.501], [3.83, 5.115, -4.507], [2.553, 7.672, -3.614], [2.552, -0.005, -3.62], [2.556, 2.551, -3.614], [2.556, 5.112, -3.606], [5.107, 7.668, -3.614], [5.115, -0.003, -3.616], [5.109, 2.552, -3.617], [5.104, 5.111, -3.608], [2.555, 8.942, -2.71], [2.555, 1.278, -2.71], [2.555, 3.832, -2.71], [2.555, 6.387, -2.71], [5.11, 8.942, -2.71], [5.11, 1.278, -2.71], [5.11, 3.832, -2.71], [5.11, 6.387, -2.71], [3.832, 6.387, -1.807], [3.832, 8.942, -1.807], [3.832, 1.278, -1.807], [3.832, 3.832, -1.807], [1.278, 6.387, -1.807], [1.278, 8.942, -1.807], [1.278, 1.278, -1.807], [1.278, 3.832, -1.807], [3.832, 7.665, -0.903], [3.832, 10.22, -0.903], [3.832, 2.555, -0.903], [3.832, 5.11, -0.903], [1.278, 7.665, -0.903], [1.278, 10.22, -0.903], [1.278, 2.555, -0.903], [1.278, 5.11, -0.903], [0.0, 5.11, 0.0], [0.0, 7.665, 0.0], [0.0, 0.0, 0.0], [0.0, 2.555, 0.0], [2.555, 5.11, 0.0], [2.555, 7.665, 0.0], [2.555, 0.0, 0.0], [2.555, 2.555, 0.0], [0.0, 6.387, 0.903], [0.0, 8.942, 0.903], [0.0, 1.278, 0.903], [0.0, 3.832, 0.903], [2.555, 6.387, 0.903], [2.555, 8.942, 0.903], [2.555, 1.278, 0.903], [2.555, 3.832, 0.903], [1.278, 3.832, 1.807], [1.278, 6.387, 1.807], [1.278, 8.942, 1.807], [1.278, 1.278, 1.807], [3.832, 3.832, 1.807], [3.832, 6.387, 1.807], [3.832, 8.942, 1.807], [3.832, 1.278, 1.807], [1.278, 5.11, 2.71], [1.278, 7.665, 2.71], [1.278, 10.22, 2.71], [1.278, 2.555, 2.71], [3.832, 5.11, 2.71], [3.832, 7.665, 2.71], [3.832, 10.22, 2.71], [3.832, 2.555, 2.71], [2.549, 2.555, 3.622], [2.558, 5.109, 3.611], [2.557, 7.665, 3.601], [2.551, 0.01, 3.605], [0.003, 2.549, 3.626], [0.004, 5.11, 3.62], [0.007, 7.656, 3.597], [0.002, 0.02, 3.596], [5.118, 8.955, 4.443], [2.566, 8.953, 4.478], [2.579, 6.392, 4.501], [2.547, 3.838, 4.518], [0.025, 6.382, 4.512], [2.544, 1.263, 4.53], [0.004, 3.832, 4.534], [5.109, 1.275, 4.535], [3.865, 8.951, 5.34], [1.267, 8.951, 5.344], [3.853, 6.403, 5.416], [3.837, 3.835, 5.43], [1.324, 6.404, 5.417], [3.811, 1.256, 5.436], [1.271, 3.834, 5.454], [1.275, 1.257, 5.466], [3.765, 2.539, 6.302], [3.902, 7.71, 6.257], [1.274, 7.708, 6.239], [3.843, 5.154, 6.324], [3.856, 10.157, 6.303], [1.366, 5.147, 6.346], [1.3, 2.554, 6.354], [1.219, 10.154, 6.357], [0.046, 7.727, 7.026], [2.621, 5.076, 7.13], [5.059, 10.09, 7.161], [2.549, 2.584, 7.185], [2.58, 8.841, 7.565], [4.994, 2.359, 7.974], [0.085, 5.169, 8.087], [2.825, 3.981, 8.872], [2.222, 1.202, 8.9], [5.246, 7.719, 9.031], [4.777, 0.112, 9.316], [2.687, 6.69, 9.322], [0.563, 3.304, 10.244], [1.922, 9.202, 10.593], [4.989, 5.724, 10.905], [3.33, 2.129, 11.068], [0.621, 1.033, 11.854], [2.51, 4.698, 11.69], [4.41, 8.317, 11.527], [3.084, 0.113, 12.823], [4.867, 3.642, 12.788], [1.81, 7.286, 12.336], [2.274, 2.638, 13.625], [4.184, 6.189, 13.451], [0.613, 9.324, 13.692], [-0.271, 1.52, 14.606], [1.574, 5.2, 14.323], [3.058, 8.328, 14.685], [2.212, 0.61, 15.517], [4.0, 4.118, 15.34], [0.455, 7.421, 15.577], [1.442, 3.069, 16.22], [3.049, 6.34, 16.379], [4.706, 9.798, 16.534], [3.935, 2.08, 17.262], [0.523, 5.279, 17.361], [2.185, 8.759, 17.374], [1.31, 1.154, 18.202], [3.072, 4.565, 18.361], [4.598, 7.622, 18.291]]}}, {"contact_face": "(011)", "contact_strains_percent": [4.2, -5.0], "area_angstrom2": 39.2, "formula": "B51N51Nb11Pt21", "electron_barrier_eV": 3.5, "hole_barrier_eV": 2.29, "interface_energy_J_per_m2": 3.98, "rough_electron_barriers_at_the_semiconductors_upper_and_lower_faces_from_the_field_in_its_middle_eV": [3.35, 3.64], "k_mesh": [6, 4, 1], "largest_force_eV_per_angstrom": 0.288, "relaxation_settled": true, "thickest_mixed_layer_angstrom": 0.0, "contact_atoms": 32, "contact_atoms_over_3.6_angstrom_from_the_semiconductors": 20, "structure_from_the_learned_potential": {"lattice_angstrom": [[-5.11, 0.0, 0.0], [-2.555, -7.665, 0.0], [-2.342, -2.719, 28.823]], "species": ["Pt", "Pt", "Pt", "Pt", "Pt", "Pt", "Nb", "Nb", "B", "B", "B", "N", "N", "N", "N", "N", "N", "B", "B", "B", "B", "B", "B", "N", "N", "N", "N", "N", "N", "B", "B", "B", "B", "B", "B", "N", "N", "N", "N", "N", "N", "B", "B", "B", "B", "B", "B", "N", "N", "N", "N", "N", "N", "B", "B", "B", "B", "B", "B", "N", "N", "N", "N", "N", "N", "B", "B", "B", "B", "B", "B", "N", "N", "N", "N", "N", "N", "B", "B", "B", "B", "B", "B", "N", "N", "N", "N", "N", "N", "B", "B", "B", "B", "B", "B", "N", "N", "N", "N", "N", "N", "B", "B", "B", "B", "B", "B", "N", "N", "N", "Pt", "Pt", "Pt", "Nb", "Nb", "Nb", "Pt", "Pt", "Pt", "Pt", "Pt", "Pt", "Nb", "Nb", "Nb", "Pt", "Pt", "Pt", "Pt", "Pt", "Pt", "Nb", "Nb", "Nb"], "cartesian_positions_angstrom": [[-4.983, -3.532, -10.439], [-0.814, -0.942, -10.277], [-4.084, -6.041, -10.068], [-2.569, -2.736, -9.14], [-3.547, -0.21, -9.047], [-6.555, -5.195, -8.854], [-5.082, -2.517, -8.034], [-3.725, -7.62, -7.684], [-5.331, -5.151, -7.113], [-2.525, -2.563, -7.095], [-2.406, -5.112, -7.085], [-5.115, -3.895, -6.333], [-5.138, -1.264, -6.332], [-5.071, -6.357, -6.323], [-2.495, -1.333, -6.311], [-2.574, -3.84, -6.301], [-2.612, -6.31, -6.286], [-3.832, -1.238, -5.492], [-6.384, -6.428, -5.446], [-1.25, -1.288, -5.401], [-3.863, -3.838, -5.395], [-6.37, -3.834, -5.375], [-3.848, -6.35, -5.372], [-3.84, -2.55, -4.531], [-3.83, -0.001, -4.533], [-6.389, -5.119, -4.505], [-1.261, -2.565, -4.495], [-3.833, -7.656, -4.5], [-3.842, -5.094, -4.474], [-5.116, -5.108, -3.588], [-5.101, -2.554, -3.607], [-2.556, -5.106, -3.591], [-2.557, -2.557, -3.616], [-2.552, -0.0, -3.615], [0.002, -0.001, -3.615], [-5.11, -3.832, -2.71], [-5.11, -1.278, -2.71], [-2.555, -3.832, -2.71], [-2.555, -1.278, -2.71], [-5.11, -6.387, -2.71], [-2.555, -6.387, -2.71], [-3.832, -6.387, -1.807], [-3.832, -3.832, -1.807], [-6.387, -6.387, -1.807], [-1.278, -3.832, -1.807], [-1.278, -1.278, -1.807], [-3.832, -1.278, -1.807], [-3.832, -5.11, -0.903], [-3.832, -2.555, -0.903], [-6.387, -5.11, -0.903], [-1.278, -2.555, -0.903], [-1.278, 0.0, -0.903], [-3.832, 0.0, -0.903], [0.0, 0.0, 0.0], [-2.555, -5.11, 0.0], [-2.555, 0.0, 0.0], [-5.11, -5.11, 0.0], [-5.11, -2.555, 0.0], [-2.555, -2.555, 0.0], [-2.555, -6.387, 0.903], [-2.555, -3.832, 0.903], [-5.11, -6.387, 0.903], [-5.11, -3.832, 0.903], [-5.11, -1.278, 0.903], [-2.555, -1.278, 0.903], [-3.832, -1.278, 1.807], [-6.387, -6.387, 1.807], [-1.278, -1.278, 1.807], [-3.832, -6.387, 1.807], [-3.832, -3.832, 1.807], [-1.278, -3.832, 1.807], [-3.832, 0.0, 2.71], [-6.387, -5.11, 2.71], [-1.278, 0.0, 2.71], [-3.832, -5.11, 2.71], [-3.832, -2.555, 2.71], [-1.278, -2.555, 2.71], [-2.554, -2.555, 3.61], [-2.556, -0.0, 3.606], [-5.109, -2.554, 3.601], [0.002, 0.005, 3.604], [-2.552, -5.108, 3.611], [-5.112, -5.111, 3.6], [-5.112, -3.834, 4.5], [-5.108, -1.27, 4.509], [-5.113, -6.389, 4.511], [-2.549, -6.388, 4.52], [-2.554, -1.276, 4.521], [-2.556, -3.833, 4.522], [-3.833, -6.384, 5.39], [-3.848, -3.83, 5.397], [-3.838, -1.271, 5.408], [-6.377, -3.835, 5.404], [-1.27, -1.284, 5.406], [-6.377, -6.382, 5.419], [-3.837, -5.114, 6.287], [-3.865, -2.539, 6.304], [-1.266, 0.005, 6.305], [-1.283, -2.575, 6.31], [-6.36, -5.103, 6.336], [-3.822, 0.001, 6.344], [-5.138, -2.537, 7.179], [-5.074, -5.111, 7.186], [-2.53, -0.125, 7.212], [-2.546, -7.544, 7.212], [-2.558, -5.067, 7.225], [-2.599, -2.585, 7.231], [-2.519, -6.314, 8.049], [-2.558, -1.34, 8.062], [-2.682, -3.828, 8.08], [-4.855, -3.854, 8.867], [-0.505, -1.274, 8.894], [-4.475, -6.51, 8.914], [-6.811, -6.051, 9.966], [-3.234, -0.927, 10.003], [-2.221, -3.437, 10.05], [-4.054, -5.167, 11.322], [-4.909, -2.643, 11.346], [-0.684, -0.084, 11.351], [-5.798, -7.079, 12.438], [-1.545, -4.537, 12.471], [-2.398, -1.977, 12.477], [-4.883, -1.265, 13.715], [-3.211, -6.377, 13.711], [-4.045, -3.809, 13.749], [-2.307, -0.604, 14.919], [-5.717, -5.708, 14.905], [-1.445, -3.14, 14.926], [-7.465, -7.58, 16.053], [-3.216, -5.002, 16.102], [-4.036, -2.42, 16.18], [-1.412, -1.738, 17.411], [-4.858, -6.911, 17.301], [-5.739, -4.303, 17.289]]}, "structure_relaxed_in_r2scan": {"lattice_angstrom": [[-5.11, 0.0, 0.0], [-2.555, -7.665, 0.0], [-2.376, -2.712, 28.814]], "species": ["Pt", "Pt", "Pt", "Pt", "Pt", "Pt", "Nb", "Nb", "B", "B", "B", "N", "N", "N", "N", "N", "N", "B", "B", "B", "B", "B", "B", "N", "N", "N", "N", "N", "N", "B", "B", "B", "B", "B", "B", "N", "N", "N", "N", "N", "N", "B", "B", "B", "B", "B", "B", "N", "N", "N", "N", "N", "N", "B", "B", "B", "B", "B", "B", "N", "N", "N", "N", "N", "N", "B", "B", "B", "B", "B", "B", "N", "N", "N", "N", "N", "N", "B", "B", "B", "B", "B", "B", "N", "N", "N", "N", "N", "N", "B", "B", "B", "B", "B", "B", "N", "N", "N", "N", "N", "N", "B", "B", "B", "B", "B", "B", "N", "N", "N", "Pt", "Pt", "Pt", "Nb", "Nb", "Nb", "Pt", "Pt", "Pt", "Pt", "Pt", "Pt", "Nb", "Nb", "Nb", "Pt", "Pt", "Pt", "Pt", "Pt", "Pt", "Nb", "Nb", "Nb"], "cartesian_positions_angstrom": [[-5.039, -3.494, -10.436], [-0.891, -0.921, -10.231], [-4.125, -6.01, -10.036], [-2.611, -2.782, -9.125], [-3.564, -0.234, -9.038], [-6.589, -5.223, -8.886], [-5.107, -2.527, -8.018], [-3.721, -7.626, -7.666], [-5.36, -5.15, -7.104], [-2.493, -2.55, -7.096], [-2.381, -5.109, -7.079], [-5.108, -3.895, -6.34], [-5.115, -1.251, -6.347], [-5.07, -6.357, -6.332], [-2.5, -1.32, -6.334], [-2.57, -3.833, -6.291], [-2.597, -6.31, -6.291], [-3.832, -1.23, -5.495], [-6.38, -6.444, -5.454], [-1.243, -1.279, -5.421], [-3.853, -3.831, -5.4], [-6.368, -3.832, -5.38], [-3.842, -6.34, -5.382], [-3.837, -2.542, -4.542], [-3.824, -0.002, -4.531], [-6.384, -5.121, -4.516], [-1.259, -2.554, -4.507], [-3.828, -7.653, -4.509], [-3.838, -5.088, -4.476], [-5.115, -5.111, -3.594], [-5.097, -2.552, -3.613], [-2.546, -5.11, -3.599], [-2.558, -2.554, -3.621], [-2.55, -0.003, -3.619], [0.005, -0.001, -3.619], [-5.11, -3.832, -2.71], [-5.11, -1.278, -2.71], [-2.555, -3.832, -2.71], [-2.555, -1.278, -2.71], [-5.11, -6.387, -2.71], [-2.555, -6.387, -2.71], [-3.832, -6.387, -1.807], [-3.832, -3.832, -1.807], [-6.387, -6.387, -1.807], [-1.278, -3.832, -1.807], [-1.278, -1.278, -1.807], [-3.832, -1.278, -1.807], [-3.832, -5.11, -0.903], [-3.832, -2.555, -0.903], [-6.387, -5.11, -0.903], [-1.278, -2.555, -0.903], [-1.278, 0.0, -0.903], [-3.832, 0.0, -0.903], [0.0, 0.0, 0.0], [-2.555, -5.11, 0.0], [-2.555, 0.0, 0.0], [-5.11, -5.11, 0.0], [-5.11, -2.555, 0.0], [-2.555, -2.555, 0.0], [-2.555, -6.387, 0.903], [-2.555, -3.832, 0.903], [-5.11, -6.387, 0.903], [-5.11, -3.832, 0.903], [-5.11, -1.278, 0.903], [-2.555, -1.278, 0.903], [-3.832, -1.278, 1.807], [-6.387, -6.387, 1.807], [-1.278, -1.278, 1.807], [-3.832, -6.387, 1.807], [-3.832, -3.832, 1.807], [-1.278, -3.832, 1.807], [-3.832, 0.0, 2.71], [-6.387, -5.11, 2.71], [-1.278, 0.0, 2.71], [-3.832, -5.11, 2.71], [-3.832, -2.555, 2.71], [-1.278, -2.555, 2.71], [-2.555, -2.55, 3.616], [-2.558, -0.0, 3.611], [-5.111, -2.554, 3.608], [0.003, -0.006, 3.613], [-2.553, -5.109, 3.617], [-5.112, -5.111, 3.606], [-5.112, -3.832, 4.504], [-5.11, -1.279, 4.518], [-5.114, -6.391, 4.51], [-2.542, -6.392, 4.514], [-2.557, -1.274, 4.523], [-2.556, -3.828, 4.517], [-3.828, -6.395, 5.395], [-3.845, -3.836, 5.4], [-3.84, -1.276, 5.426], [-6.381, -3.835, 5.408], [-1.275, -1.279, 5.418], [-6.376, -6.389, 5.43], [-3.836, -5.118, 6.285], [-3.876, -2.548, 6.317], [-1.266, 0.001, 6.308], [-1.289, -2.578, 6.314], [-6.351, -5.103, 6.337], [-3.815, -0.0, 6.357], [-5.151, -2.547, 7.194], [-5.069, -5.103, 7.184], [-2.517, -0.118, 7.23], [-2.546, -7.572, 7.236], [-2.559, -5.071, 7.229], [-2.604, -2.589, 7.243], [-2.513, -6.315, 8.037], [-2.554, -1.345, 8.07], [-2.691, -3.836, 8.077], [-4.884, -3.88, 8.883], [-0.497, -1.28, 8.94], [-4.452, -6.5, 8.968], [-6.854, -6.072, 9.933], [-3.231, -0.921, 10.016], [-2.224, -3.448, 10.028], [-4.098, -5.145, 11.345], [-4.963, -2.61, 11.358], [-0.743, -0.056, 11.39], [-5.832, -7.088, 12.458], [-1.57, -4.538, 12.463], [-2.438, -1.993, 12.471], [-4.918, -1.249, 13.724], [-3.249, -6.36, 13.731], [-4.102, -3.791, 13.765], [-2.37, -0.595, 14.899], [-5.783, -5.701, 14.926], [-1.497, -3.129, 14.937], [-7.545, -7.586, 16.084], [-3.284, -5.003, 16.099], [-4.091, -2.411, 16.198], [-1.518, -1.749, 17.422], [-4.934, -6.946, 17.295], [-5.792, -4.296, 17.307]]}}, {"contact_face": "(011)", "contact_strains_percent": [6.2, -6.8], "area_angstrom2": 52.2, "formula": "B76N76Nb15Pt26", "electron_barrier_eV": 3.12, "hole_barrier_eV": 2.66, "interface_energy_J_per_m2": 4.07, "rough_electron_barriers_at_the_semiconductors_upper_and_lower_faces_from_the_field_in_its_middle_eV": [2.66, 3.59], "k_mesh": [6, 4, 1], "largest_force_eV_per_angstrom": 0.322, "relaxation_settled": true, "thickest_mixed_layer_angstrom": 0.0, "contact_atoms": 41, "contact_atoms_over_3.6_angstrom_from_the_semiconductors": 24, "structure_from_the_learned_potential": {"lattice_angstrom": [[2.555, 5.11, 0.0], [-7.665, 5.11, 0.0], [-0.588, 3.201, 30.676]], "species": ["Pt", "Pt", "Pt", "Pt", "Pt", "Pt", "Pt", "Pt", "Nb", "Nb", "Nb", "B", "B", "B", "B", "N", "N", "N", "N", "N", "N", "N", "N", "B", "B", "B", "B", "B", "B", "B", "B", "N", "N", "N", "N", "N", "N", "N", "N", "B", "B", "B", "B", "B", "B", "B", "B", "N", "N", "N", "N", "N", "N", "N", "N", "B", "B", "B", "B", "B", "B", "B", "B", "N", "N", "N", "N", "N", "N", "N", "N", "B", "B", "B", "B", "B", "B", "B", "B", "N", "N", "N", "N", "N", "N", "N", "N", "B", "B", "B", "B", "B", "B", "B", "B", "N", "N", "N", "N", "N", "N", "N", "N", "B", "B", "B", "B", "B", "B", "B", "B", "N", "N", "N", "N", "N", "N", "N", "N", "B", "B", "B", "B", "B", "B", "B", "B", "N", "N", "N", "N", "N", "N", "N", "N", "B", "B", "B", "B", "B", "B", "B", "B", "N", "N", "N", "N", "N", "N", "N", "N", "B", "B", "B", "B", "B", "B", "B", "B", "N", "N", "N", "N", "Pt", "Pt", "Nb", "Nb", "Nb", "Nb", "Pt", "Pt", "Pt", "Pt", "Pt", "Pt", "Pt", "Pt", "Nb", "Nb", "Nb", "Nb", "Pt", "Pt", "Pt", "Pt", "Pt", "Pt", "Pt", "Pt", "Nb", "Nb", "Nb", "Nb"], "cartesian_positions_angstrom": [[-0.617, 2.419, -12.406], [-4.164, 5.487, -12.22], [0.728, 4.911, -12.386], [-2.826, 8.064, -12.096], [-6.339, 6.546, -10.826], [-1.339, 6.02, -10.968], [-5.003, 9.073, -10.697], [-2.672, 3.516, -10.822], [-3.773, 6.572, -9.932], [-1.296, 1.258, -9.837], [-0.0, 3.816, -9.511], [-3.609, 3.817, -8.989], [-4.025, 8.962, -8.906], [-1.272, 6.364, -8.922], [-6.396, 6.383, -8.827], [-3.812, 5.054, -8.206], [-3.822, 2.57, -8.173], [-6.382, 5.087, -8.115], [-3.832, 7.754, -8.105], [-1.2, 2.559, -8.106], [1.225, 5.095, -8.104], [-1.226, 5.176, -8.073], [1.242, 2.478, -8.036], [-5.065, 5.096, -7.223], [-2.516, 5.098, -7.251], [-2.467, 2.58, -7.237], [-5.136, 7.673, -7.207], [-2.556, 7.686, -7.209], [2.479, 5.09, -7.212], [0.023, 5.14, -7.187], [-0.007, 2.535, -7.166], [-2.557, 6.392, -6.342], [-5.086, 6.376, -6.327], [-5.085, 3.836, -6.318], [-2.544, 3.845, -6.322], [-0.014, 1.252, -6.281], [-5.123, 8.936, -6.308], [0.026, 6.418, -6.294], [-0.002, 3.843, -6.278], [-3.815, 3.832, -5.406], [-6.38, 6.365, -5.412], [-1.268, 6.403, -5.423], [-3.83, 8.937, -5.419], [-3.82, 6.386, -5.414], [-1.269, 3.838, -5.402], [-1.271, 1.282, -5.379], [1.272, 3.826, -5.395], [-3.824, 5.11, -4.514], [-6.378, 5.094, -4.523], [-3.817, 7.666, -4.518], [-1.284, 5.12, -4.519], [-3.822, 2.554, -4.514], [-6.383, 7.652, -4.516], [-1.279, 2.564, -4.494], [1.279, 5.105, -4.496], [-5.102, 7.662, -3.615], [0.012, -0.001, -3.607], [-2.551, 5.114, -3.608], [-2.541, 7.666, -3.608], [-5.107, 5.109, -3.61], [0.007, 2.553, -3.606], [-0.003, 5.112, -3.608], [-2.551, 2.556, -3.599], [-5.11, 8.942, -2.71], [0.0, 1.278, -2.71], [-2.555, 6.387, -2.71], [-5.11, 3.832, -2.71], [-5.11, 6.387, -2.71], [0.0, 3.832, -2.71], [0.0, 6.387, -2.71], [-2.555, 3.832, -2.71], [-3.832, 6.387, -1.807], [-3.832, 8.942, -1.807], [-1.278, 3.832, -1.807], [-1.278, 6.387, -1.807], [-3.832, 3.832, -1.807], [-6.387, 6.387, -1.807], [1.278, 3.832, -1.807], [-1.278, 1.278, -1.807], [-3.832, 7.665, -0.903], [-6.387, 5.11, -0.903], [-1.278, 5.11, -0.903], [-1.278, 7.665, -0.903], [-3.832, 5.11, -0.903], [-6.387, 7.665, -0.903], [1.278, 5.11, -0.903], [-1.278, 2.555, -0.903], [-2.555, 5.11, 0.0], [-2.555, 7.665, 0.0], [0.0, 2.555, 0.0], [0.0, 5.11, 0.0], [-2.555, 2.555, 0.0], [-5.11, 5.11, 0.0], [-5.11, 7.665, 0.0], [0.0, 0.0, 0.0], [-2.555, 6.387, 0.903], [-5.11, 3.832, 0.903], [0.0, 3.832, 0.903], [0.0, 6.387, 0.903], [-2.555, 3.832, 0.903], [-5.11, 6.387, 0.903], [-5.11, 8.942, 0.903], [0.0, 1.278, 0.903], [-1.278, 3.832, 1.807], [-1.278, 6.387, 1.807], [-6.387, 6.387, 1.807], [1.278, 3.832, 1.807], [-1.278, 1.278, 1.807], [-3.832, 3.832, 1.807], [-3.832, 6.387, 1.807], [-3.832, 8.942, 1.807], [-1.278, 5.11, 2.71], [-1.278, 7.665, 2.71], [-6.387, 7.665, 2.71], [1.278, 5.11, 2.71], [-1.278, 2.555, 2.71], [-3.832, 5.11, 2.71], [-3.832, 7.665, 2.71], [-6.387, 5.11, 2.71], [-0.001, 2.544, 3.595], [-0.001, 5.109, 3.597], [-5.108, 5.114, 3.6], [-5.109, 7.658, 3.597], [-0.002, -0.006, 3.607], [-2.554, 2.549, 3.597], [-2.552, 5.107, 3.613], [-2.553, 7.66, 3.605], [-5.11, 3.829, 4.501], [-5.121, 8.928, 4.509], [-5.114, 6.391, 4.508], [0.004, 3.814, 4.506], [-0.005, 6.391, 4.509], [-0.009, 1.283, 4.515], [-2.546, 3.818, 4.524], [-2.548, 6.388, 4.521], [-3.831, 8.924, 5.379], [1.269, 3.789, 5.396], [-3.84, 3.84, 5.395], [-1.291, 1.29, 5.392], [-1.257, 3.825, 5.397], [-6.381, 6.376, 5.4], [-1.269, 6.404, 5.412], [-3.843, 6.381, 5.408], [-6.377, 5.097, 6.278], [1.282, 5.11, 6.268], [-3.846, 7.67, 6.294], [-1.253, 5.118, 6.318], [-3.845, 5.099, 6.315], [-3.817, 2.554, 6.359], [1.275, 2.527, 6.356], [-1.276, 2.52, 6.398], [0.041, 4.944, 7.059], [-2.553, 2.836, 7.127], [-5.094, 10.179, 7.128], [-5.093, 7.808, 7.18], [-5.14, 4.967, 7.198], [-2.563, 5.111, 7.269], [-2.613, 7.668, 7.271], [0.026, 2.42, 7.356], [-2.611, 6.389, 8.064], [0.042, 1.051, 8.165], [-5.284, 3.823, 8.142], [-2.536, 3.839, 8.146], [-4.958, 6.44, 8.844], [-0.015, 4.115, 8.844], [-5.12, 9.177, 9.199], [-3.931, 3.568, 9.776], [0.34, 1.722, 10.115], [-2.441, 5.985, 10.012], [0.118, 6.328, 10.731], [-5.88, 4.821, 11.194], [-1.32, 3.78, 11.052], [-4.566, 7.391, 11.29], [-0.482, 0.588, 12.574], [0.832, 3.127, 12.63], [-3.384, 4.958, 12.368], [-1.992, 7.518, 12.273], [-2.009, 2.746, 13.395], [-0.714, 5.315, 13.294], [-5.524, 6.091, 13.71], [-4.211, 8.64, 13.695], [-4.191, 3.83, 14.789], [-2.903, 6.388, 14.744], [-0.077, 1.915, 15.132], [1.203, 4.478, 15.122], [-6.364, 4.856, 16.11], [-5.092, 7.378, 16.073], [-1.558, 4.191, 15.754], [-0.291, 6.73, 15.75], [-0.924, 0.72, 17.509], [0.326, 3.258, 17.521], [-3.751, 5.24, 17.2], [-2.472, 7.783, 17.159]]}, "structure_relaxed_in_r2scan": {"lattice_angstrom": [[2.555, 5.11, 0.0], [-7.665, 5.11, 0.0], [-0.785, 3.363, 30.628]], "species": ["Pt", "Pt", "Pt", "Pt", "Pt", "Pt", "Pt", "Pt", "Nb", "Nb", "Nb", "B", "B", "B", "B", "N", "N", "N", "N", "N", "N", "N", "N", "B", "B", "B", "B", "B", "B", "B", "B", "N", "N", "N", "N", "N", "N", "N", "N", "B", "B", "B", "B", "B", "B", "B", "B", "N", "N", "N", "N", "N", "N", "N", "N", "B", "B", "B", "B", "B", "B", "B", "B", "N", "N", "N", "N", "N", "N", "N", "N", "B", "B", "B", "B", "B", "B", "B", "B", "N", "N", "N", "N", "N", "N", "N", "N", "B", "B", "B", "B", "B", "B", "B", "B", "N", "N", "N", "N", "N", "N", "N", "N", "B", "B", "B", "B", "B", "B", "B", "B", "N", "N", "N", "N", "N", "N", "N", "N", "B", "B", "B", "B", "B", "B", "B", "B", "N", "N", "N", "N", "N", "N", "N", "N", "B", "B", "B", "B", "B", "B", "B", "B", "N", "N", "N", "N", "N", "N", "N", "N", "B", "B", "B", "B", "B", "B", "B", "B", "N", "N", "N", "N", "Pt", "Pt", "Nb", "Nb", "Nb", "Nb", "Pt", "Pt", "Pt", "Pt", "Pt", "Pt", "Pt", "Pt", "Nb", "Nb", "Nb", "Nb", "Pt", "Pt", "Pt", "Pt", "Pt", "Pt", "Pt", "Pt", "Nb", "Nb", "Nb", "Nb"], "cartesian_positions_angstrom": [[-0.607, 2.383, -12.384], [-4.143, 5.513, -12.205], [0.715, 4.895, -12.37], [-2.784, 8.098, -12.027], [-6.3, 6.511, -10.798], [-1.356, 6.021, -10.949], [-5.024, 9.086, -10.673], [-2.638, 3.522, -10.811], [-3.776, 6.579, -9.906], [-1.326, 1.281, -9.862], [0.008, 3.801, -9.534], [-3.58, 3.816, -9.004], [-4.058, 8.964, -8.903], [-1.32, 6.348, -8.918], [-6.403, 6.395, -8.824], [-3.816, 5.049, -8.215], [-3.825, 2.564, -8.182], [-6.404, 5.096, -8.103], [-3.852, 7.754, -8.116], [-1.22, 2.551, -8.137], [1.222, 5.097, -8.133], [-1.227, 5.171, -8.087], [1.235, 2.489, -8.047], [-5.079, 5.089, -7.241], [-2.522, 5.092, -7.27], [-2.474, 2.567, -7.246], [-5.152, 7.681, -7.215], [-2.564, 7.676, -7.23], [2.463, 5.085, -7.217], [0.016, 5.137, -7.207], [-0.026, 2.528, -7.192], [-2.56, 6.388, -6.352], [-5.098, 6.374, -6.342], [-5.099, 3.829, -6.332], [-2.548, 3.839, -6.335], [-0.02, 1.247, -6.289], [-5.127, 8.934, -6.3], [0.016, 6.415, -6.301], [-0.005, 3.831, -6.288], [-3.824, 3.824, -5.426], [-6.392, 6.364, -5.419], [-1.272, 6.404, -5.432], [-3.834, 8.941, -5.42], [-3.829, 6.386, -5.432], [-1.275, 3.84, -5.414], [-1.28, 1.278, -5.399], [1.263, 3.832, -5.404], [-3.824, 5.106, -4.526], [-6.381, 5.097, -4.51], [-3.835, 7.664, -4.519], [-1.282, 5.124, -4.52], [-3.833, 2.555, -4.513], [-6.394, 7.655, -4.519], [-1.277, 2.557, -4.505], [1.269, 5.109, -4.498], [-5.119, 7.661, -3.618], [-0.004, -0.001, -3.612], [-2.552, 5.113, -3.617], [-2.556, 7.666, -3.616], [-5.102, 5.108, -3.615], [-0.003, 2.554, -3.611], [-0.006, 5.111, -3.612], [-2.551, 2.558, -3.612], [-5.11, 8.942, -2.71], [0.0, 1.278, -2.71], [-2.555, 6.387, -2.71], [-5.11, 3.832, -2.71], [-5.11, 6.387, -2.71], [0.0, 3.832, -2.71], [0.0, 6.387, -2.71], [-2.555, 3.832, -2.71], [-3.832, 6.387, -1.807], [-3.832, 8.942, -1.807], [-1.278, 3.832, -1.807], [-1.278, 6.387, -1.807], [-3.832, 3.832, -1.807], [-6.387, 6.387, -1.807], [1.278, 3.832, -1.807], [-1.278, 1.278, -1.807], [-3.832, 7.665, -0.903], [-6.387, 5.11, -0.903], [-1.278, 5.11, -0.903], [-1.278, 7.665, -0.903], [-3.832, 5.11, -0.903], [-6.387, 7.665, -0.903], [1.278, 5.11, -0.903], [-1.278, 2.555, -0.903], [-2.555, 5.11, 0.0], [-2.555, 7.665, 0.0], [0.0, 2.555, 0.0], [0.0, 5.11, 0.0], [-2.555, 2.555, 0.0], [-5.11, 5.11, 0.0], [-5.11, 7.665, 0.0], [0.0, 0.0, 0.0], [-2.555, 6.387, 0.903], [-5.11, 3.832, 0.903], [0.0, 3.832, 0.903], [0.0, 6.387, 0.903], [-2.555, 3.832, 0.903], [-5.11, 6.387, 0.903], [-5.11, 8.942, 0.903], [0.0, 1.278, 0.903], [-1.278, 3.832, 1.807], [-1.278, 6.387, 1.807], [-6.387, 6.387, 1.807], [1.278, 3.832, 1.807], [-1.278, 1.278, 1.807], [-3.832, 3.832, 1.807], [-3.832, 6.387, 1.807], [-3.832, 8.942, 1.807], [-1.278, 5.11, 2.71], [-1.278, 7.665, 2.71], [-6.387, 7.665, 2.71], [1.278, 5.11, 2.71], [-1.278, 2.555, 2.71], [-3.832, 5.11, 2.71], [-3.832, 7.665, 2.71], [-6.387, 5.11, 2.71], [-0.002, 2.555, 3.606], [-0.001, 5.115, 3.607], [-5.108, 5.115, 3.608], [-5.109, 7.662, 3.606], [-0.004, -0.004, 3.608], [-2.556, 2.556, 3.612], [-2.552, 5.122, 3.622], [-2.552, 7.667, 3.618], [-5.104, 3.834, 4.511], [-5.121, 8.937, 4.511], [-5.116, 6.392, 4.51], [-0.004, 3.827, 4.517], [-0.001, 6.396, 4.522], [-0.005, 1.286, 4.514], [-2.547, 3.834, 4.528], [-2.554, 6.39, 4.54], [-3.828, 8.93, 5.388], [1.267, 3.806, 5.403], [-3.839, 3.861, 5.417], [-1.283, 1.286, 5.414], [-1.266, 3.839, 5.419], [-6.384, 6.388, 5.409], [-1.267, 6.403, 5.434], [-3.854, 6.386, 5.434], [-6.394, 5.109, 6.264], [1.279, 5.114, 6.283], [-3.847, 7.666, 6.298], [-1.24, 5.107, 6.331], [-3.855, 5.112, 6.341], [-3.829, 2.572, 6.338], [1.27, 2.553, 6.349], [-1.274, 2.535, 6.399], [0.045, 4.951, 7.1], [-2.571, 2.837, 7.134], [-5.099, 10.188, 7.124], [-5.1, 7.808, 7.174], [-5.162, 5.007, 7.209], [-2.554, 5.11, 7.301], [-2.597, 7.664, 7.264], [0.04, 2.464, 7.354], [-2.511, 6.398, 8.036], [0.116, 1.105, 8.178], [-5.336, 3.824, 8.13], [-2.593, 3.825, 8.146], [-5.351, 6.46, 8.895], [0.171, 4.262, 8.941], [-4.841, 9.124, 9.148], [-3.986, 3.77, 9.803], [-0.096, 1.79, 10.212], [-2.759, 6.326, 9.942], [-0.108, 6.586, 10.78], [-6.08, 5.02, 11.212], [-1.432, 4.113, 10.959], [-4.797, 7.565, 11.294], [-0.719, 0.685, 12.591], [0.577, 3.233, 12.617], [-3.555, 5.181, 12.343], [-2.218, 7.761, 12.256], [-2.2, 2.935, 13.298], [-0.908, 5.486, 13.304], [-5.762, 6.217, 13.76], [-4.458, 8.767, 13.728], [-4.376, 3.988, 14.755], [-3.075, 6.567, 14.738], [-0.305, 2.087, 15.1], [0.987, 4.636, 15.101], [-6.591, 5.012, 16.119], [-5.337, 7.505, 16.091], [-1.753, 4.342, 15.744], [-0.466, 6.889, 15.729], [-1.142, 0.891, 17.49], [0.126, 3.411, 17.509], [-3.931, 5.381, 17.178], [-2.645, 7.922, 17.102]]}}], "notes_on_the_results": {"notes": ["the search could add or remove atoms at the chemical potentials given, as if from a reservoir, and the interface energy includes what that gained; had the two crystals been their only source, with pure elements left over, the same cells would give 4.31 J/m², or less if those elements reacted in turn"]}, "run_times": ["structure search with the learned potential PET-MAD, 4 runs (134 to 193 atoms): 722 to 1,008 s each on 16 vCPUs (AMD EPYC, Intel Xeon).", "r²SCAN relaxation in our DFT code, 3 runs (134 to 193 atoms): 166 to 515 s each on 16 vCPUs (AMD EPYC).", "r²SCAN single point in our DFT code (191 atoms): 644 s on 16 vCPUs (AMD EPYC).", "r²SCAN single point in our DFT code, 2 runs (134 to 193 atoms): 83 to 164 s each on 16 vCPUs (AMD EPYC)."]}